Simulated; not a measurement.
{"formula": "Zr4Pt2In5", "space_group": "P2/m", "property": "plasma frequency and Fermi velocity", "method": {"name": "r²SCAN", "program": "The DFT code and BoltzTraP2 26.3.1", "known_error": "In our tests on 28 metals, its plasma frequencies missed the measured ones by 13% in the median and were mostly too high, most of all in the magnets Fe and FeSn, at 1.7 and 2.6 times the measured."}, "notes": ["BoltzTraP2 interpolated the bands from 1781 irreducible k-points. The sums over the Fermi surface are at 300 K, without spin–orbit coupling. The plasma frequency is Drude's, unscreened. All electrons are taken to have one mean free path λ, which isn't calculated. Correlations that make electrons heavier are left out."], "values": {"plasma_frequency_eV": 2.99, "rms_fermi_velocity_1e5_m_per_s": 3.87, "resistivity_times_mean_free_path_1e-16_ohm_m2": 24.4, "lowest_plasma_frequency_eV": 2.2, "highest_plasma_frequency_eV": 3.93, "resistivity_times_mean_free_path_along_best_axis_1e-16_ohm_m2": 16.2, "resistivity_times_mean_free_path_along_worst_axis_1e-16_ohm_m2": 39.3}, "structure": {"cell": {"a": 7.537, "b": 3.344, "c": 9.366, "beta": 94.39}, "sites": [["Zr", "2m", 0.2735, 0, 0.5627], ["Zr", "2m", 0.3168, 0, 0.1396], ["Pt", "2n", 0.4235, 0.5, 0.3627], ["In", "1b", 0, 0.5, 0], ["In", "2n", 0.0398, 0.5, 0.3248], ["In", "2n", 0.3353, 0.5, 0.8563]], "relaxed_in": "r²SCAN", "starting_structure": "a calculated one, made by putting other elements into a structure from the Materials Project or the Crystallography Open Database and relaxing it with the learned potential PET-OMat"}, "ground_state": {"method": "r²SCAN", "program": "dft", "energy_above_hull_meV_per_atom": 47, "magnetic_order": "none"}, "notes_on_the_results": {"notes": ["The plasma frequency is 3.93 eV along b, 2.56 at 2° from a and 2.20 at 2° from the normal to the ab plane, with a root mean square of 2.99. On their own k-mesh, these sums have 0.49 states per eV and atom at the Fermi level.", "The resistivity times λ is 16.2 × 10⁻¹⁶ Ω m² along b, 27.9 at 12° from a and 39.3 at 12° from the normal to the ab plane, with a harmonic mean of 24.4."]}, "run_times": {"this_property": ["r²SCAN single point with band energies, 8 runs (11 atoms, 192 k-points): from 12 s (bands at 88 k-points) to 31 s (bands at 891 k-points) on 16 vCPUs (AMD EPYC), summing to 3.0 min.", "BoltzTraP2, band interpolation and Boltzmann transport, 4 runs (11 atoms, 7 bands): from 3 s (88 irreducible k-points) to 17 s (1,781 irreducible k-points) on 4 vCPUs (AMD EPYC), summing to 27 s.", "Together these used 50 vCPU-minutes."]}}